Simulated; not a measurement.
{"formula": "Ba4Ag", "space_group": "Fdd2", "property": "relaxed structure and formation energy", "method": {"name": "r²SCAN", "program": "dft", "known_error": "On alloys and other crystals with few anions or none in our tests, it missed measured formation enthalpies by 0.05 eV per atom and volumes by 1.5% on average. Its competing phases and elements may have used any of our builds. Put on one zero, their energies agreed within 0.13 meV per atom in nine of ten, but about one magnetic run in fifty ended in another state."}, "notes": ["A learned potential took the relaxation's first steps, and DFT finished it. No distortion of lower symmetry was looked for, except any that an order of spins or orbitals brings, so the crystal may be unstable against one.", "The hull is built from a list of measured and predicted phases of these elements, in the same method. Most of those were relaxed by a learned potential and then loosely by DFT, which in a few left the potential's cell as it was.", "In our tests the cohesive energies of 22 transition metals missed by 0.4 eV per atom on average, and a compound carries its elements' errors in proportion.", "The states at the Fermi level are averaged over about 0.1 eV.", "A label such as Ba1 counts that element's sites, in the structure's order.", "The formation energy is relative to bcc Ba and fcc Ag.", "r²SCAN can give a metal moments that are too large, or that the real one lacks, and can choose the wrong order."], "caution": "Some of these results are doubtful; see the notes after them.", "structure": {"cell": {"a": 15.274, "b": 16.312, "c": 9.4}, "sites": [["Ba", "16b", 0.119, 0.1661, -0.0008], ["Ba", "16b", 0.1258, 0.1676, 0.5], ["Ag", "8a", 0, 0, 0.5088]], "relaxed_in": "r²SCAN", "before_relaxation": {"source": "a calculated one from the Alexandria database", "space_group": "Fdd2", "cell": {"a": 15.419, "b": 16.17, "c": 9.297}, "sites": [["Ba", "16b", 0.1215, 0.166, 0], ["Ba", "16b", 0.1241, 0.1682, 0.4998], ["Ag", "8a", 0, 0, 0.5064]]}}, "values": {"formation_energy_eV_per_atom": -0.102, "energy_above_hull_meV_per_atom": 4, "cohesive_energy_eV_per_atom": 2.31, "band_gap_eV": 0.0, "states_at_fermi_level_per_eV_per_atom": 0.78, "unenhanced_sommerfeld_coefficient_mJ_per_K2_per_mol_of_atoms": 1.84, "density_g_per_cm3": 3.73, "volume_Å3_per_atom": 58.55, "magnetic_order": "ferromagnetic", "kind_of_order_is_decided_in_this_method": false, "net_moment_μB_per_formula_unit": 0.64, "dimensions_of_bonding": 3, "is_polar": true, "nearest_neighbours_Å": {"Ba–Ag": 3.31}, "neighbours": {"Ba1": "1 Ag at 3.31 Å", "Ba2": "2 Ag at 3.34 and 3.36 Å (129° apart)", "Ag": "6 Ba (2 at 3.31, 2 at 3.34 and 2 at 3.36 Å) [octahedron, angles 87 to 94°]"}, "lowest_mixture_of_other_formulas": [{"formula": "Ba", "share_of_atoms": 0.6}, {"formula": "BaAg", "space_group": "Pnma", "share_of_atoms": 0.4, "formation_energy_eV_per_atom": -0.267, "structure_is_from": "the Materials Project"}], "energy_above_that_mixture_meV_per_atom": 4}, "notes_on_the_results": {"notes": ["A rougher run with slight opposed spins ended close enough in energy to parallel spins that those may not be the lowest, so the kind of order isn't decided.", "Another structure of this formula, one from Alexandria in space group I4/m, lies 10 meV per atom above the crystal."]}, "run_times": {"relaxation_and_ground_state": ["The learned potential PET-MAD, first guess at the structure, which DFT may not use (10 atoms): 13 s on 4 vCPUs (AMD EPYC).", "r²SCAN single point, 4 runs (10 atoms): from 17 s (4×4×4 k-mesh, light settings) to 82 s (4×4×4 k-mesh, spin-polarised, light settings) on 4 vCPUs (AMD EPYC), summing to 4.1 min.", "r²SCAN single point, 2 runs (spin-polarised, light settings): 43 s (10 atoms, 4×4×4 k-mesh) and 2.8 min (20 atoms, 32 k-points) on 16 vCPUs (AMD EPYC).", "r²SCAN relaxation, 4 runs (10 atoms): from 13 s (189 k-points, 2 steps) to 66 s (189 k-points, spin-polarised, 2 steps) on 16 vCPUs (AMD EPYC), summing to 2.6 min.", "r²SCAN single point with band energies (10 atoms, 189 k-points, bands at 71 k-points, spin-polarised): 82 s on 16 vCPUs (AMD EPYC).", "Together these used 2.3 vCPU-hours."]}}